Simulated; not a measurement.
{"formula": "KAsP2O8", "space_group": "P-3", "property": "relaxed structure and formation energy", "method": {"name": "r²SCAN", "program": "dft", "known_error": "On oxides and halides in our tests, it missed measured formation enthalpies by 0.07 eV per atom and volumes by 1% on average. Its competing phases and elements may have used any of our builds. Put on one zero, their energies agreed within 0.13 meV per atom in nine of ten, but about one magnetic run in fifty ended in another state."}, "notes": ["A learned potential took the relaxation's first steps, and DFT finished it. No distortion of lower symmetry was looked for, except any that an order of spins or orbitals brings, so the crystal may be unstable against one.", "The hull is built from a list of measured and predicted phases of these elements, in the same method. Most of those were relaxed by a learned potential and then loosely by DFT, which in a few left the potential's cell as it was.", "A label such as O1 counts that element's sites, in the structure's order.", "Our list of phases has no other structure of this formula, so none was compared.", "The gap in r²SCAN is typically 20 to 30% too narrow, by our tests."], "structure": {"cell": {"a": 4.624, "c": 8.46}, "sites": [["K", "1a", 0, 0, 0], ["As", "1b", 0, 0, 0.5], ["P", "2d", "1/3", "2/3", 0.3054], ["O", "2d", "1/3", "2/3", 0.1308], ["O", "6g", 0.0402, 0.3335, 0.3725]], "relaxed_in": "r²SCAN", "before_relaxation": {"source": "a calculated one from the Open Quantum Materials Database", "space_group": "P-3", "cell": {"a": 4.599, "c": 8.173}, "sites": [["K", "1a", 0, 0, 0], ["As", "1b", 0, 0, 0.5], ["P", "2d", "1/3", "2/3", 0.295], ["O", "2d", "1/3", "2/3", 0.1134], ["O", "6g", 0.0303, 0.3336, 0.3647]]}}, "values": {"formation_energy_eV_per_atom": -2.055, "energy_above_hull_meV_per_atom": 0, "cohesive_energy_eV_per_atom": 4.82, "band_gap_eV": 4.23, "gap_is_direct": false, "least_direct_gap_eV": 4.38, "density_g_per_cm3": 3.22, "volume_Å3_per_atom": 13.05, "magnetic_order": "none", "dimensions_of_bonding": 3, "is_polar": false, "nearest_neighbours_Å": {"P–O": 1.48, "As–O": 1.81, "K–O": 2.89}, "neighbours": {"K": "12 O (6 at 2.89 and 6 at 3.47 Å)", "As": "6 O at 1.81 Å [AsO₆ octahedron]", "P": "4 O (1 at 1.48 and 3 at 1.56 Å)", "O1": "1 P at 1.48 Å and 3 K at 2.89 Å", "O2": "1 P at 1.56 Å, 1 As at 1.81 Å (P–O–As 136°) and 1 K at 3.47 Å"}, "shortest_distances_of_other_pairs_Å": {"K–P": 3.72}, "lowest_mixture_of_other_formulas": [{"formula": "AsPO5", "space_group": "P2_12_12_1", "share_of_atoms": 0.583, "formation_energy_eV_per_atom": -1.743, "structure_is_from": "the Materials Project"}, {"formula": "KPO3", "space_group": "P2_1/c", "share_of_atoms": 0.417, "formation_energy_eV_per_atom": -2.45, "structure_is_from": "the Materials Project"}], "energy_above_that_mixture_meV_per_atom": -17}, "notes_on_the_results": {"notes": ["Through its 6 O, As shares corners with 6 P. Through its 4 O, P shares corners with 3 As. That count leaves out K.", "The formation energy is relative to bcc K, black As (not its usual form), black P (measured enthalpies usually start from red P or else from white P, which lies higher) and O₂ molecules.", "The relaxed crystal is itself among the listed phases, one from OQMD.", "No moments survive from a start with parallel spins.", "The band gap is indirect, from A to Γ. The least direct gap lies at a point near k = (0, 0, 0.2). Here k is in the reciprocal axes of the conventional cell."]}, "run_times": {"relaxation_and_ground_state": ["The learned potential PET-MAD, first guess at the structure, which DFT may not use (12 atoms): 15 s on 4 vCPUs (Intel Xeon).", "r²SCAN single point, 2 runs (12 atoms): 12 s (288 k-points) and 16 s (75 k-points, spin-polarised) on 4 vCPUs (Intel Xeon).", "r²SCAN relaxation (12 atoms, 75 k-points, 8 steps): 17 s on 4 vCPUs (Intel Xeon).", "r²SCAN single point with band energies, 2 runs (12 atoms, 75 k-points): 11 s (bands at 95 k-points) and 12 s (bands at 26 k-points) on 4 vCPUs (Intel Xeon).", "Together these used 5.5 vCPU-minutes."]}}